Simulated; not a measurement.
{"formula": "Ca2SnP", "space_group": "Cmcm", "property": "relaxed structure and formation energy", "method": {"name": "r²SCAN+rVV10", "program": "dft"}, "notes": ["A learned potential took the relaxation's first steps, and DFT finished it. No distortion of lower symmetry was looked for, except any that an order of spins or orbitals brings, so the crystal may be unstable against one.", "The values with spin–orbit coupling rest on a further run, with no atom moved. All the others leave it out.", "The hull is built from a list of measured and predicted phases of these elements, in the same method. Most of those were relaxed by a learned potential and then loosely by DFT, which in a few left the potential's cell as it was.", "The states at the Fermi level are averaged over about 0.1 eV.", "A label such as Ca1 counts that element's sites, in the structure's order.", "The formation energy is relative to fcc Ca, grey Sn and black P (measured enthalpies usually start from red P or else from white P, which lies higher).", "Our list of phases has no other structure of this formula, so none was compared."], "values": {"formation_energy_eV_per_atom": -0.949, "energy_above_hull_meV_per_atom": 110, "cohesive_energy_eV_per_atom": 3.81, "band_gap_eV": 0.0, "states_at_fermi_level_per_eV_per_atom": 0.23, "unenhanced_sommerfeld_coefficient_mJ_per_K2_per_mol_of_atoms": 0.53, "density_g_per_cm3": 3.4, "volume_Å3_per_atom": 28.04, "magnetic_order": "none", "formation_energy_with_spin_orbit_eV_per_atom": -0.951, "band_gap_with_spin_orbit_eV": 0.0, "states_at_fermi_level_with_spin_orbit_per_eV_per_atom": 0.21, "dimensions_of_bonding": 3, "is_polar": false, "nearest_neighbours_Å": {"Ca–P": 2.76, "Sn–Sn": 3.24}, "neighbours": {"Ca1": "2 P at 2.79 Å (95° apart) and 6 Sn (2 at 3.46 and 4 at 3.53 Å)", "Ca2": "4 P (2 at 2.76 and 2 at 2.87 Å) and 1 Sn at 3.45 Å [CaP₄, with angles of 91, 98 and 157°]", "Sn": "2 Sn at 3.24 Å and 7 Ca (1 at 3.45, 2 at 3.46 and 4 at 3.53 Å)", "P": "6 Ca (2 at 2.76, 2 at 2.79 and 2 at 2.87 Å) [PCa₆ octahedron, angles 82 to 98°]"}, "shortest_distances_of_other_pairs_Å": {"Ca–Ca": 3.69}, "lowest_mixture_of_other_formulas": [{"formula": "Ca4P3", "space_group": "Pbam", "share_of_atoms": 0.583, "formation_energy_eV_per_atom": -1.353, "structure_is_by_analogy": true}, {"formula": "CaSn2", "space_group": "R-3m", "share_of_atoms": 0.25, "formation_energy_eV_per_atom": -0.566, "structure_is_by_analogy": true}, {"formula": "CaSn", "space_group": "Cmcm", "share_of_atoms": 0.167, "formation_energy_eV_per_atom": -0.772, "structure_is_from": "the Materials Project"}], "energy_above_that_mixture_meV_per_atom": 110}, "structure": {"cell": {"a": 4.093, "b": 20.269, "c": 5.408}, "sites": [["Ca", "4c", 0, 0.0933, 0.25], ["Ca", "4c", 0, 0.2856, 0.25], ["Sn", "4c", 0, 0.4558, 0.25], ["P", "4c", 0, 0.6866, 0.25]], "relaxed_in": "r²SCAN+rVV10", "before_relaxation": {"source": "a calculated one from the Open Quantum Materials Database", "space_group": "Cmcm", "cell": {"a": 4.077, "b": 20.526, "c": 5.454}, "sites": [["Ca", "4c", 0, 0.0943, 0.25], ["Ca", "4c", 0, 0.2858, 0.25], ["Sn", "4c", 0, 0.4555, 0.25], ["P", "4c", 0, 0.6871, 0.25]]}}, "notes_on_the_results": {"notes": ["Through its 2 P, Ca1 shares an edge with 1 Ca, and corners with 8 Ca (Ca–P–Ca 95 to 178°). Through its 4 P, Ca2 shares edges with 5 Ca, and corners with 10 Ca (Ca–P–Ca 91 to 178°). That count leaves out Sn.", "No moments survive from a start with parallel spins."], "on_the_method": {"known_error": "On compounds with a large volume per atom in our tests, it missed measured formation enthalpies by 0.06 eV per atom and volumes by 1.7% on average. Its competing phases and elements may have used any of our builds. Put on one zero, their energies agreed within 0.13 meV per atom in nine of ten, but about one magnetic run in fifty ended in another state."}}, "run_times": {"relaxation_and_ground_state": ["The learned potential PET-MAD, first guess at the structure, which DFT may not use (8 atoms): 9 s on 4 vCPUs (Intel Xeon).", "r²SCAN+rVV10 single point, 2 runs (8 atoms): 10 s (189 k-points, light settings) and 12 s (48 k-points, spin-polarised) on 4 vCPUs (AMD EPYC).", "r²SCAN+rVV10 single point, 2 runs (8 atoms): 8 s (189 k-points, spin-polarised, light settings) and 9 s (400 k-points) on 16 vCPUs (AMD EPYC).", "r²SCAN+rVV10 relaxation, 2 runs (8 atoms): 10 s (160 k-points, 5 steps) and 13 s (400 k-points, 4 steps) on 16 vCPUs (AMD EPYC).", "r²SCAN+rVV10 single point with band energies (8 atoms, 200 k-points, bands at 186 k-points): 12 s on 16 vCPUs (AMD EPYC).", "r²SCAN+rVV10 single point with density of states (8 atoms, 100 k-points, 800-point k-mesh for the density of states): 12 s on 16 vCPUs (AMD EPYC).", "r²SCAN+rVV10+SOC single point with density of states (8 atoms, 100 k-points, 800-point k-mesh for the density of states): 23 s on 16 vCPUs (AMD EPYC).", "Together these used 25 vCPU-minutes."]}}